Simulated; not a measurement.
{"reaction": "[FeCl₂(H₂O)₄] + Cl⁻ ⇌ [FeCl₃(H₂O)₃]⁻ + H₂O", "what": "Binding of Cl⁻, to give Fe(II) with 3 × chloride, at a net charge of −1", "ligand": {"name": "chloride", "as_a_neutral_molecule": "HCl", "SMILES_without_its_movable_protons,_and_with_its_donors_numbered": "[Cl-:1]"}, "about": "An equilibrium in water at 25 °C and infinite dilution, of the sort that decides what wet etches, cleans and polishes dissolve and keep in solution. A complex here has one central atom, and is given in its lowest form found, with whatever number of bound waters that has. Ions and ligands are crossed to fill series, so many of these species would really precipitate, polymerise or react further, or form too slowly to be seen, and none of that is considered.", "series": ["Binding of Cl⁻, to give M(II) with 3 × chloride, at a net charge of −1", "Binding of L, with a charge of −1, to give Fe(II) with 3 × L, at a net charge of −1", "Binding of Cl⁻, to give Fe(II) with n × chloride, at a net charge of +2 − n"], "method": {"solvent": "There are two models of the water, both inside a continuum. The fuller one gives each solute 12 explicit outer waters, beyond any that are bound to its centre. The other has no outer waters. The continuum has no hydrogen bonds, and hydrates small or highly charged ions too weakly, so without outer waters a reaction that neutralises charge is often too favourable by many powers of ten.", "structures": "The learned potential OrbMol-v2, with a cheap continuum and corrections from DFT, searched the number of bound waters, the donors, the protons' places, the shape and the conformation. The lowest forms were then relaxed in B3LYP-D4 by PySCF, in C-PCM water with SMD's radii, with def2-SVP on H to F, def2-TZVP on heavier atoms (less the main groups' f functions), and diffuse functions on N, chalcogens and halogens. They were ranked by their free energy in ωB97M-V, the main method, less 8 kJ/mol for each bound water, which is our estimate of its gain from outer waters. The lowest was given outer waters, as were any close second and any likely form with one or two more bound waters, which may last only among outer ones. The lowest of those was then taken, by that method and the potential's vibrations, or by DFT's own where those were in doubt. It's used in every method. The model with no outer waters uses the form from which that cluster was begun, which needn't be its own lowest. Except under its clusters, a species is described below as it is with no outer waters.", "outer_waters": "The learned potential searched about 250 arrangements of the outer waters on that form, and B3LYP-D4 relaxed the whole of the likeliest cluster in which the solute keeps its protons and ligands. Its vibrations are from one-sided differences of DFT's forces, less the potential's estimate of their anharmonic error. A solute X has the chemical potential of X(H₂O)₁₂, less that of (H₂O)₁₂ at a twelfth of the liquid's concentration. One minimum so stands for the liquid's many arrangements. Bound waters may come off as it relaxes, which leaves more than 12 outer ones, and those further ones are subtracted at water's own chemical potential. The solute's conformation isn't searched again among the waters, so it may keep an inner hydrogen bond that they would really open. A free ligand, or an ion with only water's ligands, usually has the mean of two or three independent searches. Any CCSD(T) value with outer waters is ωB97M-V's, plus what CCSD(T) changes in the reaction without them, in which each proton is for this counted as H₃O⁺ less H₂O. There is none if a species has another form among the waters.", "free_energies": "All methods share the terms for nuclear motion: a rigid rotor with B3LYP-D4's unscaled harmonic vibrations, from differences of its forces, with Grimme's free-rotor entropy for modes under about 100 cm⁻¹. Small imaginary wavenumbers, which waters' nearly free turns often give, count as real. The terms include the spin's multiplicity and the symmetry number, which for a complex and its clusters is that of its donors on the nearest ideal polyhedron, halved if it's chiral and its ligand isn't. A linear complex has the whole molecule's, if that is larger. Other forms, conformers and orbital degeneracy aren't counted. Solutes are at 1 mol/L, and water is the pure liquid.", "stand_ins": "So it searched again, with a closed-shell element standing in for the centre, for the forms and outer waters of [FeCl₃(H₂O)₂]⁻. DFT relaxed both results with the real element, and the second was taken if it was clearly lower or a new form.", "energies": "Final energies are single points by PySCF, in the def2-TZVPD basis with density fitting, in SMD's continuum of water at 25 °C, with SMD18's radii for Br and I and at least 2 Å for each metal. Elements past Kr have def2's scalar-relativistic core potentials, and there is no other relativity, no spin–orbit coupling and no counterpoise correction. The second continuum is C-PCM, with 1.2 times the van der Waals radii (1.32 Å for H, and at least 2.4 Å for metals) and no surface tensions. The values in a vacuum are on the same structures. There most ions with two or more negative charges don't bind their last electrons, which only the basis holds in. Open shells are unrestricted. Several fillings of the centre's open shell were tried where its levels lie close.", "water": "With outer waters, a water molecule's chemical potential is the step from (H₂O)₁₂ to (H₂O)₁₃, by the means of about 16 searches of each. Without them, it's that of one molecule in the continuum, at 55.34 mol/L.", "properties": "Charges, spins and Wiberg's bond orders are of ωB97M-V's orbitals in SMD, in intrinsic atomic orbitals that are built on the free atoms' Hartree–Fock orbitals. The frontier levels are that calculation's too, where the lowest empty one is often a diffuse state, and the dipole is about the centre of mass.", "tests": "Of 464 species that were searched again with twice the starts, 13 came out over 14 kJ/mol lower with outer waters, which is 2.5 powers of ten in a constant, and 13 as much higher. The largest fall was 25 kJ/mol. Of 925 searches of outer waters on ions that had several, 1 ended over 25 kJ/mol above their middle one, or the lower of two. Such a stray is left out, but wouldn't be noticed in a complex with a ligand, which nearly always has only one. In 189 reactions with no outer waters, ωB97M-V/def2-QZVPPD was 2.9 kJ/mol from the main method on average (4.2% of their free energies' mean size). In 189 reactions with no outer waters, ωB97M-V by Psi4 was 0.9 kJ/mol from the main method on average (1.3% of their free energies' mean size).", "runs": "The runs below include those on rival forms, whose warnings needn't apply to the forms that are used."}, "results": [{"model": "with 12 outer waters", "equation": "[FeCl₂(H₂O)₄] + Cl⁻ ⇌ [FeCl₃(H₂O)₃]⁻ + H₂O", "known_error": "Against 553 binding constants that were measured, or follow from measured constants, ωB97M-V's values with 12 outer waters were 2.5 powers of ten off on average (50% of their mean size), with a mean error of +1.8. The other methods' average misses were: PBE0-D3(BJ) 3.3, r²SCAN-D4 2.9, CCSD(T) 2.5 (on 131). Between like-charged cases that differ only in the ion or the ligand, the 2741 changes were off by 67% of their measured mean size, and 92% of the 1754 of a power of ten or more had the right sign. Within one oxidation state, the 2708 changes were off by 67% of their measured mean size, and 92% of the 1736 of a power of ten or more had the right sign. The check of ωB97M-V, whose marks were 2 powers of ten, 50% and 85%, was missed. For the 270 with a ligand that we class, like this one, as binding by one donor, the mean error was +0.3, with a standard deviation of 1.9. For the 16 with this case's charges, the mean error was −0.1, with a standard deviation of 2.0. For the 8 with this ion, the mean error was +4.6, with a standard deviation of 3.8. For the 39 with this ligand, the mean error was −1.0, with a standard deviation of 2.0.", "scatter": "Independent searches of one solute's outer waters scatter by about 6 kJ/mol, which here is a standard deviation of about 1.5 in the value.", "log₁₀ K of binding": {"ωB97M-V": -1.9, "PBE0-D3(BJ)": -2.1, "r²SCAN-D4": -2.1}, "agreement": "The 3 methods agree in sign, and span 0.2, or 11% of ωB97M-V's value. They share the structures and the model of the water, whose errors aren't in that spread."}, {"model": "with no outer waters", "equation": "[FeCl₂(H₂O)₄] + Cl⁻ ⇌ [FeCl₃(H₂O)₂]⁻ + 2 H₂O", "known_error": "Against 553 binding constants that were measured, or follow from measured constants, ωB97M-V's values with no outer waters were 9.3 powers of ten off on average (185% of their mean size), with a mean error of +9.3. The other methods' average misses were: PBE0-D3(BJ) 10.0, r²SCAN-D4 10.1, LC-ωPBE-D3(BJ) 10.4, CCSD(T) 9.1 (on 188). Between like-charged cases that differ only in the ion or the ligand, the 2741 changes were off by 121% of their measured mean size, and 93% of the 1754 of a power of ten or more had the right sign. Within one oxidation state, the 2708 changes were off by 120% of their measured mean size, and 93% of the 1736 of a power of ten or more had the right sign. The check of ωB97M-V, whose marks were 2 powers of ten, 50% and 85%, was missed. For the 270 with a ligand that we class, like this one, as binding by one donor, the mean error was +6.9, with a standard deviation of 5.1. For the 16 with this case's charges, the mean error was +8.7, with a standard deviation of 4.2. For the 8 with this ion, the mean error was +8.9, with a standard deviation of 8.7. For the 39 with this ligand, the mean error was +8.3, with a standard deviation of 4.2.", "log₁₀ K of binding": {"ωB97M-V": 7.0, "PBE0-D3(BJ)": 8.4, "r²SCAN-D4": 8.0, "LC-ωPBE-D3(BJ)": 8.7}, "agreement": "The 4 methods agree in sign, and span 1.7, or 24% of ωB97M-V's value. They share the structures and the model of the water, whose errors aren't in that spread.", "in_another_continuum": {"ωB97M-V in C-PCM": 4.0}}], "free_energy's_parts_kJ_per_mol": {"ωB97M-V energy in a vacuum": -109.7, "ωB97M-V SMD solvation": 101.8, "B3LYP-D4 nuclear motion, with spin and symmetry": -32.3, "total with no outer waters": -40.2, "ωB97M-V change to the model with outer waters": 50.9, "total with 12 outer waters": 10.7}, "species": [{"species": "[FeCl₂(H₂O)₄]", "spin": "quintet", "spins_tried": ["quintet"], "ωB97M-V_⟨S²⟩": 6.006, "coordination_number": 6, "shape": "octahedral", "opposite_each_other": ["Cl and Cl", "H₂O and H₂O", "H₂O and H₂O"], "bonds_to_the_centre": [{"donor": "Cl", "B3LYP-D4_lengths_Å": [2.38, 2.442], "ωB97M-V_bond_orders": [0.31, 0.26]}, {"donor": "H₂O", "B3LYP-D4_lengths_Å": [2.23, 2.232, 2.237, 2.239], "ωB97M-V_bond_orders": [0.13, 0.13, 0.13, 0.13]}], "ωB97M-V_charges_e": {"Fe": 1.35, "Cl, on average": -0.8, "H₂O, on average": 0.06}, "ωB97M-V_spin_on_the_centre": 3.77, "most_positive_proton": {"on": "O", "ωB97M-V_charge_e": 0.427, "B3LYP-D4_bond_length_Å": 0.971}, "ωB97M-V_levels_eV": {"highest filled": -8.478, "lowest empty": 0.485}, "ωB97M-V_dipole_D": 6.14, "ωB97M-V_SMD_solvation_energy_kJ_per_mol": -135.9, "B3LYP-D4_zero_point_energy_kJ_per_mol": 258.3, "symmetry_number": 8, "searched": {"relaxations by the learned potential": 264, "constitutions ranked by DFT": 14, "forms that DFT began to relax": 8}, "other_forms": [{"form": "[FeCl₂(H₂O)₃]", "spin": "quintet", "shape": "trigonal bipyramidal", "donors": {"Cl": 2, "H₂O": 3}, "free_energy_above_it_with_no_outer_waters_kJ_per_mol": {"ωB97M-V": -8.6, "PBE0-D3(BJ)": -13.4, "r²SCAN-D4": -10.8, "LC-ωPBE-D3(BJ)": -14.9}}, {"form": "[FeCl₂(H₂O)₂]", "spin": "quintet", "shape": "tetrahedral", "donors": {"Cl": 2, "H₂O": 2}, "free_energy_above_it_with_no_outer_waters_kJ_per_mol": {"ωB97M-V": -4.5, "PBE0-D3(BJ)": -13.7, "r²SCAN-D4": -8.2, "LC-ωPBE-D3(BJ)": -16.2}}], "forms_compared_with_outer_waters": {"about": "Each is from its own search, and as DFT left it. Their free energies are by ωB97M-V and the learned potential's vibrations, and are unsure by about 10 kJ/mol. ", "forms": [{"form": "[FeCl₂(H₂O)₄]", "spin": "quintet", "shape": "octahedral", "donors": {"Cl": 2, "H₂O": 4}, "free_energy_kJ_per_mol": 0}, {"form": "[FeCl₂(H₂O)₃]", "spin": "quintet", "shape": "trigonal bipyramidal", "donors": {"Cl": 2, "H₂O": 3}, "free_energy_kJ_per_mol": 21}]}, "its_clusters_with_outer_waters": [{"hydrogen_bonds_given_to_the_outer_waters": 7, "hydrogen_bonds_taken_from_them": 9, "ωB97M-V_charge_on_them_e": 0.12, "B3LYP-D4_bonds_to_the_centre_Å": {"Cl": [2.561, 2.582], "H₂O": [2.131, 2.146, 2.182, 2.183]}, "ωB97M-V_chemical_potential_less_that_with_no_outer_waters_kJ_per_mol": -23.3}]}, {"species": "Cl⁻", "spin": "singlet", "ωB97M-V_most_negative_donor's_charge_e": -1.0, "ωB97M-V_levels_eV": {"highest filled": -8.9, "lowest empty": 2.17}, "ωB97M-V_dipole_D": 0.0, "ωB97M-V_SMD_solvation_energy_kJ_per_mol": -269.7, "B3LYP-D4_zero_point_energy_kJ_per_mol": 0.0, "symmetry_number": 1, "its_clusters_with_outer_waters": [{"hydrogen_bonds_given_to_the_outer_waters": 0, "hydrogen_bonds_taken_from_them": 4, "ωB97M-V_charge_on_them_e": -0.25, "ωB97M-V_chemical_potential_less_that_with_no_outer_waters_kJ_per_mol": -32.2}, {"hydrogen_bonds_given_to_the_outer_waters": 0, "hydrogen_bonds_taken_from_them": 4, "ωB97M-V_charge_on_them_e": -0.27, "ωB97M-V_chemical_potential_less_that_with_no_outer_waters_kJ_per_mol": -30.5}, {"hydrogen_bonds_given_to_the_outer_waters": 0, "hydrogen_bonds_taken_from_them": 4, "ωB97M-V_charge_on_them_e": -0.26, "ωB97M-V_chemical_potential_less_that_with_no_outer_waters_kJ_per_mol": -31.9}]}, {"species": "[FeCl₃(H₂O)₂]⁻", "spin": "quintet", "spins_tried": ["quintet"], "ωB97M-V_⟨S²⟩": 6.007, "coordination_number": 5, "shape": "trigonal bipyramidal", "opposite_each_other": ["H₂O and H₂O"], "bonds_to_the_centre": [{"donor": "Cl", "B3LYP-D4_lengths_Å": [2.318, 2.387, 2.388], "ωB97M-V_bond_orders": [0.36, 0.29, 0.29]}, {"donor": "H₂O", "B3LYP-D4_lengths_Å": [2.259, 2.261], "ωB97M-V_bond_orders": [0.12, 0.12]}], "ωB97M-V_charges_e": {"Fe": 1.28, "Cl, on average": -0.79, "H₂O, on average": 0.05}, "ωB97M-V_spin_on_the_centre": 3.74, "most_positive_proton": {"on": "O", "ωB97M-V_charge_e": 0.418, "B3LYP-D4_bond_length_Å": 0.972}, "ωB97M-V_levels_eV": {"highest filled": -8.359, "lowest empty": 0.637}, "ωB97M-V_dipole_D": 3.77, "ωB97M-V_SMD_solvation_energy_kJ_per_mol": -242.3, "B3LYP-D4_zero_point_energy_kJ_per_mol": 132.9, "symmetry_number": 6, "searched": {"relaxations by the learned potential": 704, "constitutions ranked by DFT": 22, "forms that DFT began to relax": 18}, "other_forms": [{"form": "[FeCl₃(H₂O)]⁻", "spin": "quintet", "shape": "tetrahedral", "donors": {"Cl": 3, "H₂O": 1}, "free_energy_above_it_with_no_outer_waters_kJ_per_mol": {"ωB97M-V": -4.0, "PBE0-D3(BJ)": -9.3, "r²SCAN-D4": -5.9, "LC-ωPBE-D3(BJ)": -10.8}}, {"form": "[FeCl₃(H₂O)₃]⁻", "spin": "quintet", "shape": "octahedral", "donors": {"Cl": 3, "H₂O": 3}, "free_energy_above_it_with_no_outer_waters_kJ_per_mol": {"ωB97M-V": 17.7, "PBE0-D3(BJ)": 24.2, "r²SCAN-D4": 21.2, "LC-ωPBE-D3(BJ)": 25.6}}], "B3LYP-D4_harmonic_wavenumbers_cm⁻¹": "57 63 86 98 106 119 126 131 173 180 234 256 263 295 403 418 467 501 1572 1575 3734 3738 3812 3815", "B3LYP-D4_atoms_Å": "Fe 0.000 0.000 0.000; Cl -1.425 -0.781 -1.749; Cl 1.780 -1.279 0.754; Cl -0.468 2.144 0.940; O -1.487 -0.859 1.469; O 1.204 1.069 -1.586; H -1.869 -0.125 1.979; H 1.120 2.026 -1.435; H 0.781 0.913 -2.447; H -2.232 -1.233 0.970", "forms_compared_with_outer_waters": {"about": "Each is from its own search, and as DFT left it. Their free energies are by ωB97M-V and the learned potential's vibrations, and are unsure by about 10 kJ/mol. ", "forms": [{"form": "[FeCl₃(H₂O)₃]⁻", "spin": "quintet", "shape": "octahedral", "donors": {"Cl": 3, "H₂O": 3}, "free_energy_kJ_per_mol": 0}, {"form": "[FeCl₃(H₂O)₂]⁻", "spin": "quintet", "shape": "trigonal bipyramidal", "donors": {"Cl": 3, "H₂O": 2}, "free_energy_kJ_per_mol": 23}, {"form": "[FeCl₃(H₂O)]⁻", "spin": "quintet", "shape": "tetrahedral", "donors": {"Cl": 3, "H₂O": 1}, "free_energy_kJ_per_mol": 23}]}, "its_clusters_with_outer_waters": [{"its_form_in_this_cluster": {"form": "[FeCl₃(H₂O)₃]⁻", "spin": "quintet", "shape": "octahedral", "donors": {"Cl": 3, "H₂O": 3}}, "hydrogen_bonds_given_to_the_outer_waters": 6, "hydrogen_bonds_taken_from_them": 9, "ωB97M-V_charge_on_them_e": -0.09, "B3LYP-D4_bonds_to_the_centre_Å": {"Cl": [2.517, 2.603, 2.611], "H₂O": [2.118, 2.125, 2.241]}, "ωB97M-V_chemical_potential_less_that_with_no_outer_waters_kJ_per_mol": -22.0}], "the_first_cluster's_B3LYP-D4_atoms_Å": "Fe 0.000 0.000 0.000; Cl 1.343 1.643 -1.522; Cl -2.077 0.122 -1.416; Cl -1.153 -1.646 1.654; O 0.832 -1.629 -1.082; O -0.525 1.706 1.140; O 1.745 -0.155 1.397; H 0.937 -2.450 -0.537; H 1.733 -1.434 -1.451; H -1.230 1.549 1.805; H 0.222 2.161 1.606; H 2.404 0.562 1.250; H 1.436 -0.068 2.336; O -2.684 0.939 2.767; H -2.419 0.029 2.520; H -3.259 1.253 2.021; O 4.970 -0.597 0.023; H 5.918 -0.791 -0.028; H 4.575 -1.294 0.599; O 3.219 -0.823 -2.136; H 2.826 0.074 -2.151; H 3.904 -0.770 -1.431; O -2.652 4.196 0.083; H -1.992 4.251 0.791; H -2.147 3.872 -0.704; O -0.873 1.903 4.631; H -1.590 1.682 3.995; H -0.498 2.734 4.301; O 3.604 1.760 0.669; H 4.230 1.028 0.463; H 3.076 1.876 -0.150; O 0.681 -0.286 3.879; H 0.000 -0.830 3.433; H 0.192 0.519 4.174; O 1.088 -3.725 0.662; H 0.397 -3.295 1.205; H 1.935 -3.388 1.032; O -1.422 3.115 -2.126; H -1.764 2.199 -2.020; H -0.463 2.980 -1.988; O -3.991 1.796 0.544; H -3.580 2.685 0.411; H -3.496 1.221 -0.079; O 1.575 3.006 2.312; H 1.651 2.765 3.248; H 2.378 2.636 1.895; O 3.372 -2.316 1.489; H 2.754 -1.538 1.518; H 3.645 -2.462 2.407"}], "run_times": ["a search by a learned potential (OrbMol-v2, with a cheap continuum), with single points by B3LYP-D4 in C-PCM water in PySCF, 3 runs (3 to 15 atoms): 18 to 175 s each on 8 vCPUs (AMD EPYC, Intel Xeon).", "relaxation of the likeliest forms by B3LYP-D4 in C-PCM water, in PySCF, 6 runs (10 to 15 atoms): 286 to 1,346 s each on 8 vCPUs (AMD EPYC, Intel Xeon).", "a search by a learned potential (OrbMol-v2, with a cheap continuum), with single points and forces by B3LYP-D4 in C-PCM water in PySCF, 2 runs (13 to 18 atoms): 232 to 346 s each on 8 vCPUs (AMD EPYC, Intel Xeon).", "relaxation of the likeliest forms by B3LYP-D4 in C-PCM water, in PySCF (3 atoms): 17 s on 4 vCPUs (AMD EPYC).", "vibrations by B3LYP-D4 in C-PCM water, in PySCF, 3 runs (3 to 9 atoms): 5 to 233 s each on 4 vCPUs (AMD EPYC, Intel Xeon).", "def2-TZVPD single points in PySCF, in four functionals in SMD water, and in ωB97M-V also in C-PCM and a vacuum, 12 runs (1 to 15 atoms): 9 to 402 s each on 4 vCPUs (AMD EPYC).", "vibrations by B3LYP-D4 in C-PCM water, in PySCF, 4 runs (10 to 15 atoms): 158 to 419 s each on 16 vCPUs (AMD EPYC, Intel Xeon).", "a search of outer waters by a learned potential (OrbMol-v2, with a cheap continuum), 9 runs (37 to 51 atoms): 419 to 1,127 s each on 32 vCPUs (AMD EPYC).", "relaxation with outer waters by B3LYP-D4 in C-PCM water, in PySCF, 13 runs (37 to 51 atoms): 310 to 2,795 s each on 16 vCPUs (AMD EPYC, Intel Xeon).", "def2-TZVPD single points in PySCF, in three functionals in SMD water, 6 runs (43 to 51 atoms): 982 to 1,507 s each on 16 vCPUs (AMD EPYC, Intel Xeon).", "vibrations with outer waters by B3LYP-D4 in C-PCM water, in PySCF, 9 runs (37 to 51 atoms): 642 to 1,770 s each on 32 vCPUs (AMD EPYC).", "single point by B3LYP-D4 in C-PCM water, in PySCF (1 atoms): 11 s on 4 vCPUs (AMD EPYC).", "def2-TZVPD single points in PySCF, in three functionals in SMD water, 3 runs (37 atoms): 535 to 639 s each on 8 vCPUs (AMD EPYC, Intel Xeon).", "a search by a learned potential (OrbMol-v2, with a cheap continuum and a closed-shell stand-in for the centre), with single points by B3LYP-D4 in C-PCM water in PySCF (10 atoms): 118 s on 8 vCPUs (AMD EPYC).", "a search by a learned potential (OrbMol-v2, with a cheap continuum and a closed-shell stand-in for the centre), with single points and forces by B3LYP-D4 in C-PCM water in PySCF (13 atoms): 322 s on 8 vCPUs (Intel Xeon).", "a search for forms with more bound waters by a learned potential (OrbMol-v2, with a cheap continuum), with single points by B3LYP-D4 in C-PCM water in PySCF (13 atoms): 40 s on 8 vCPUs (AMD EPYC).", "a search of outer waters by a learned potential (OrbMol-v2, with a cheap continuum), with a closed-shell stand-in for the centre, 4 runs (43 to 49 atoms): 510 to 769 s each on 32 vCPUs (AMD EPYC, Intel Xeon)."]}